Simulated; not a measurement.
{"formula": "KBiCuBr6", "space_group": "C2", "property": "magnetic ordering temperature, exchange couplings and magnons", "method": {"name": "r²SCAN+U+rVV10 (U = 3 eV on Cu) fit to collinear orders' energies, with a classical Monte Carlo", "program": "The DFT code and UppASD 6.0.2", "known_error": "Our tests had too few crystals with such spins to give its error."}, "notes": ["These values belong to the calculated collinear order, which may well not be the real one, and another order would have others.", "The couplings are from the energies of collinear orders, with the relaxed crystal held. 12 runs were made, in cells of up to 36 atoms. The k-meshes have 18 to 45 points.", "The Curie–Weiss temperature is much rougher than an ordering temperature, and can have the wrong sign where couplings compete.", "With the same couplings, quantum spins S would have mean-field and Curie–Weiss temperatures (S + 1)/S times as large as these classical ones.", "With a U the couplings and magnons may still be too strong. Classical spins order too low, which can hide that in the temperature.", "The values leave out spin–orbit coupling.", "The remaining notes are on the crystal's structure and ground state.", "In our tests on five chlorides and bromides, the gap in r²SCAN with a U was up to 1.5 eV too narrow.", "r²SCAN+U+rVV10 can choose the wrong magnetic order, or give one to a crystal that really has none.", "Where Cu is beyond divalent, the gap and the moments can be false: r²SCAN with a U gave both to LaCuO₃, whose films are paramagnetic metals (Wang et al., arXiv:2504.07369, 2025)."], "caution": "Some of these results are doubtful; see the notes after them.", "values": {"neel_temperature_K": null}, "structure": {"cell": {"a": 7.357, "b": 11.792, "c": 6.934, "beta": 94.94}, "sites": [["K", "2a", 0, 0, 0], ["Bi", "2b", 0, 0.664, 0.5], ["Cu", "2b", 0, 0.319, 0.5], ["Br", "4c", 0.125, 0.4638, 0.7277], ["Br", "4c", 0.1697, 0.1729, 0.6976], ["Br", "4c", 0.1943, 0.8058, 0.7605]], "relaxed_in": "r²SCAN+U+rVV10 (U = 3 eV on Cu)", "starting_structure": "a calculated one from the Alexandria database"}, "ground_state": {"method": "r²SCAN+U+rVV10", "program": "dft", "energy_above_hull_meV_per_atom": 55, "magnetic_order": "antiferromagnetic", "kind_of_order_is_decided_in_this_method": false}, "notes_on_the_results": {"notes": ["The fit is too poor for any of the figures below to be given as a value. Such a misfit comes from couplings of more than two spins, from orbitals that are filled differently in different orders, or from longer couplings than could be fitted.", "They are fitted to E = −Σ J e·e over pairs of unit vectors, so a positive J favours parallel spins. There are 3 couplings, out to 7.4 Å, which take in those of longer bonds. Of the couplings, 2 are too small to tell from none, and taken as none. The fit misses the energies by 0.13 meV per spin, where those energies span 0.55 meV per spin. The spins are Cu 1.0 μB, by the orders' net moments.", "The chief couplings in meV, each with the first atom's number of such neighbours and how their spins lie: Cu–Cu −0.10 (4 at 6.95 Å, opposed).", "All of one atom's couplings add up to: Cu +0.38 meV. In such a sum each counts as positive where it favours this order. In the model, parallel spins lie 0.38 meV per spin above this order, with the structure held.", "In the model this order is stable against every small turn, so no spiral, canting or other order lies lower.", "In a classical Monte Carlo (UppASD) it orders at 0.61 K, against 1.5 K in mean field. In one direction its order has next to no stiffness, since its layers or chains are hardly coupled or since couplings cancel, and a lone layer or chain of such spins never quite orders. So the Monte Carlo's figure is only an estimate: the temperature at which the order spreads across the finite sample that was simulated, or across one of its layers. Whether and where the real crystal orders would depend on its anisotropy and on quantum fluctuations, which are left out. The Curie–Weiss temperature is −1.5 K for these classical spins.", "Magnons, by UppASD's linear spin-wave theory without anisotropy: their band is 0.76 meV wide, and long waves travel at 0.68 km/s in the fastest direction. The long waves' speed in the slowest direction couldn't be settled.", "The remaining notes are on the crystal's structure and ground state.", "The magnetic order is undecided, since the lowest states are too close to rank with confidence.", "The gap depends on the order: in r²SCAN+U+rVV10 and on the same k-points, another state, with a net moment of 1.0 μB per formula unit, has a gap that is 0.09 eV narrower."]}, "run_times": {"this_property": ["r²SCAN+U+rVV10 single point, 12 runs (spin-polarised): from 8 s (18 atoms, 32 k-points) to 69 s (18 atoms, 36 k-points) on 16 vCPUs, summing to 4.8 min.", "UppASD, classical Heisenberg Monte Carlo temperature scan with the model's ground state and spin waves (2 spins and 4 couplings per cell, supercells of some thousands of spins): 53 s on 16 vCPUs (AMD EPYC).", "Together these used 91 vCPU-minutes."]}}